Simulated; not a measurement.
{"formula": "Ti2AlC", "space_group": "P6_3/mmc", "property": "sound speeds, the Debye temperature, and rough estimates of the thermal conductivity", "method": {"name": "Christoffel's equation for sound, starting from the crystal as relaxed in PBE", "program": "dft", "run_in": "PBE", "by_quantity": ["Debye temperature, longitudinal speed of sound, transverse speed of sound: PBE, from the elastic constants"], "in_general": "The elastic constants, from strained cells in the ground state's own method, give the speeds and the Debye temperature. Cahill's model gives the conductivity of a glass, and Slack's formula a rough one for the crystal, with no scattering calculated and the anharmonicity guessed from Poisson's ratio. In our test on 51 measured crystals, with r²SCAN's elastic constants, Slack's was typically off by a factor of 2.6, either way. The ground state's own program gives the stresses. Our own scripts fit the elastic constants to them, and apply the published formulas."}, "structure": {"cell": {"a": 3.066, "c": 13.746}, "sites": [["Ti", "4f", "1/3", "2/3", 0.5832], ["Al", "2c", "1/3", "2/3", 0.25], ["C", "2a", 0, 0, 0]], "relaxed_in": "PBE", "starting_structure": "a calculated one from the Materials Project"}, "values": {"longitudinal_sound_speed_of_a_polycrystal_in_km/s": 8.5, "shear_sound_speed_of_a_polycrystal_in_km/s": 5.33, "Debye_mean_of_the_sound_speeds_in_km/s": 5.87, "highest_sound_speed_in_any_direction_in_km/s": 8.71, "lowest_sound_speed_in_any_direction_in_km/s": 5.21, "acoustic_impedance_of_a_polycrystal_in_MRayl": 34.0, "Debye_temperature_from_the_elastic_constants_in_K": 725, "least_lattice_thermal_conductivity_at_300_K_by_Cahill's_model_in_W/(m_K)": 1.37, "lattice_thermal_conductivity_at_300_K_by_Slack's_formula_in_W/(m_K)": null}, "notes_on_the_results": {"notes": ["Sound, from the elastic constants by the DFT code's PBE: in a polycrystal 8.50 km/s lengthwise and 5.33 in shear, from a bulk modulus of 137 GPa, a shear modulus of 114 GPa and a density of 4.00 g/cm³. Its acoustic impedance is 34.0 MRayl.", "The three waves' speeds in km/s are 8.71, 5.49 and 5.21 along a; 8.22, 5.21 and 5.21 along c. Over all directions they range from 5.21 to 8.71.", "Debye temperature: 725 K, from a mean speed of 5.87 km/s, which is over the single crystal's directions and weights the slowest waves most.", "Cahill's model gives 1.37 W/(m K) at 300 K for the conductivity that its lattice would have as a glass, which is roughly the least that it could have.", "In PBE it is a metal, whose electrons carry and scatter heat, so Slack's estimate is left out."]}, "run_times": {"this_calculation": ["PBE relaxation in a fixed cell for the elastic constants, 4 runs (8 atoms, 2,420 k-points): from 6 s (3 steps) to 32 s (4 steps) on 16 vCPUs, summing to 74 s."]}}